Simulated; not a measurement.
{"formula": "Cs2NaCrCl6", "space_group": "Fm-3m", "property": "relaxed structure and formation energy", "method": {"name": "r²SCAN+U+rVV10 (U = 1 eV on Cr)", "program": "dft", "known_error": "On oxides and halides with a U in our tests, it missed measured formation enthalpies by 0.03 eV per atom and volumes by 2% on average. Its competing phases and elements may have used any of our builds. Put on one zero, their energies agreed within 0.13 meV per atom in nine of ten, but about one magnetic run in fifty ended in another state."}, "notes": ["A learned potential took the relaxation's first steps, and DFT finished it. No distortion of lower symmetry was looked for, except any that an order of spins or orbitals brings, so the crystal may be unstable against one.", "The hull is built from a list of measured and predicted phases of these elements, in the same method. Most of those were relaxed by a learned potential and then loosely by DFT, which in a few left the potential's cell as it was.", "The energies of the metals with a U, and of O₂, F₂ and Cl₂, each have a shift that is fitted to measured formation enthalpies.", "The formation energy is relative to bcc Cs, bcc Na, Cr's fitted energy and Cl₂'s fitted energy.", "Our list of phases has no other structure of this formula, so none was compared.", "The relaxed crystal is itself among the listed phases, one from the Materials Project.", "Its gap is called direct or indirect in the zone of the magnetic cell, which is twice as large as the crystal's primitive cell and folds its bands.", "In our tests on five chlorides and bromides, the gap in r²SCAN with a U was up to 1.5 eV too narrow.", "r²SCAN+U+rVV10 can choose the wrong magnetic order, or give one to a crystal that really has none."], "values": {"formation_energy_eV_per_atom": -1.986, "energy_above_hull_meV_per_atom": 0, "band_gap_eV": 2.78, "gap_is_direct": false, "least_direct_gap_eV": 2.81, "density_g_per_cm3": 3.45, "volume_Å3_per_atom": 26.64, "magnetic_order": "antiferromagnetic", "kind_of_order_is_decided_in_this_method": true, "net_moment_μB_per_formula_unit": 0.0, "dimensions_of_bonding": 3, "is_polar": false, "nearest_neighbours_Å": {"Cr–Cl": 2.37, "Na–Cl": 2.74, "Cs–Cl": 3.62}, "neighbours": {"Cs": "12 Cl at 3.62 Å [CsCl₁₂ cuboctahedron]", "Na": "6 Cl at 2.74 Å [NaCl₆ octahedron]", "Cr": "6 Cl at 2.37 Å [CrCl₆ octahedron]", "Cl": "1 Cr at 2.37 Å, 1 Na at 2.74 Å and 4 Cs at 3.62 Å"}, "lowest_mixture_of_other_formulas": [{"formula": "Cs3Cr2Cl9", "space_group": "P6_3/mmc", "share_of_atoms": 0.7, "formation_energy_eV_per_atom": -1.889, "structure_is_from": "the Materials Project"}, {"formula": "NaCl", "space_group": "Fm-3m", "share_of_atoms": 0.2, "formation_energy_eV_per_atom": -2.091, "structure_is_from": "the Materials Project"}, {"formula": "CsCl", "space_group": "Pm-3m", "share_of_atoms": 0.1, "formation_energy_eV_per_atom": -2.285, "structure_is_from": "the Materials Project"}], "energy_above_that_mixture_meV_per_atom": -17}, "structure": {"cell": {"a": 10.213}, "sites": [["Cs", "8c", 0.25, 0.25, 0.25], ["Na", "4a", 0, 0, 0], ["Cr", "4b", 0.5, 0.5, 0.5], ["Cl", "24e", 0.2683, 0, 0]], "relaxed_in": "r²SCAN+U+rVV10 (U = 1 eV on Cr)", "before_relaxation": {"source": "a calculated one from the Materials Project", "space_group": "Fm-3m", "cell": {"a": 10.471}, "sites": [["Cs", "8c", 0.25, 0.25, 0.25], ["Na", "4a", 0, 0, 0], ["Cr", "4b", 0.5, 0.5, 0.5], ["Cl", "24e", 0.2722, 0, 0]]}}, "notes_on_the_results": {"notes": ["Through its 6 Cl, Na shares corners with 6 Cr. Through its 6 Cl, Cr shares corners with 6 Na. That count leaves out Cs.", "The spins lie 7.2 Å or more apart and hardly couple, so they would be paramagnetic at all but the lowest temperatures.", "Occupations of the d shells' natural orbitals, out of 1 for each spin, with U = 1 eV on Cr: Cr, majority 0.99 × 3, 0.36 × 2 and minority 0.25 × 2, 0.08 × 3."]}, "run_times": {"relaxation_and_ground_state": ["r²SCAN+U+rVV10 single point, 7 runs (spin-polarised): from 8 s (10 atoms, 3×3×3 k-mesh, light settings) to 15 s (20 atoms, 16 k-points, light settings) on 4 vCPUs (AMD EPYC), summing to 78 s.", "r²SCAN+U+rVV10 single point (20 atoms, 108 k-points, spin-polarised): 12 s on 16 vCPUs (AMD EPYC).", "r²SCAN+U+rVV10 relaxation (10 atoms, 4×4×4 k-mesh, spin-polarised, 5 steps): 9 s on 16 vCPUs (Intel Xeon).", "r²SCAN+U+rVV10 single point (10 atoms, 3×3×3 k-mesh, light settings): 7 s on 4 vCPUs (AMD EPYC).", "r²SCAN+U+rVV10 single point with band energies, 2 runs (20 atoms, 108 k-points, spin-polarised): 13 s (bands at 13 k-points) and 18 s (bands at 29 k-points) on 16 vCPUs (AMD EPYC).", "Together these used 20 vCPU-minutes."]}}